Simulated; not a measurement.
{"formula": "CaGa2GeO6", "space_group": "C2/c", "property": "band gap", "method": {"name": "HSE06, without phonons or spin–orbit coupling, but for the values that name the coupling", "program": "dft"}, "notes": ["Coordinates of k are in the reciprocal axes of the conventional cell."], "structure": {"cell": {"a": 8.932, "b": 10.875, "c": 5.921, "beta": 115.54}, "sites": [["Ca", "4e", 0, 0.1043, 0.25], ["Ga", "8f", 0.132, 0.4216, 0.1642], ["Ge", "4e", 0, 0.8087, 0.25], ["O", "8f", 0.0987, 0.2581, 0.0459], ["O", "8f", 0.1221, 0.4402, 0.4727], ["O", "8f", 0.1279, 0.084, 0.6896]], "relaxed_in": "r²SCAN", "starting_structure": "a calculated one from the Alexandria database"}, "values": {"band_gap_eV": 4.56, "gap_type": "indirect", "valence_top_at": "zone-boundary point k = (0, 1, 0)", "conduction_bottom_at": "Γ", "least_direct_gap_eV": 4.61, "least_direct_gap_at": "Γ", "band_gap_with_spin_orbit_eV": 4.56}, "ground_state": {"method": "r²SCAN", "program": "dft", "energy_above_hull_meV_per_atom": 91, "band_gap_eV": 3.43, "magnetic_order": "none"}, "notes_on_the_results": {"notes": ["Spin–orbit coupling doesn't change the gap in r²SCAN on this structure, and so is taken not to change HSE06's."], "on_the_method": {"known_error": "In our tests on crystals other than halides to which it gave 4 to 6 eV, HSE06 missed 14 measured band gaps by 0.4 eV on average, nearly always too narrow, and 28 edges of absorption by as much, either way."}}, "run_times": {"this_property": ["HSE06 single point with band energies (20 atoms, 24 k-points, bands at 3 k-points): 24 s on 16 vCPUs (AMD EPYC).", "r²SCAN+SOC single point with band energies (20 atoms, 36 k-points, with a search for the band edges over many further k-points): 16 s on 16 vCPUs (AMD EPYC).", "Together these used 11 vCPU-minutes.", "Of these, the runs added for a study of the band edges with spin–orbit coupling (methods run: r²SCAN+SOC) used 4.3 vCPU-minutes.", "A calculation may also rest on runs that weren't added for it."]}}